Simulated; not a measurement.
{"formula": "Sm2As4O9", "space_group": "P-1", "property": "electric field gradients and quadrupole couplings", "method": {"name": "r²SCAN", "program": "our DFT code", "known_error": "In our tests on 74 crystals, 83 quadrupole couplings of various elements lay typically 10% from the measured ones, and within 25% four times in five, though small ones can be far off."}, "notes": ["The gradients are for atoms at rest. Vzz is the tensor's principal value of largest size. A coupling is the size of eQVzz/h, for the isotope's tabulated quadrupole moment Q (Stone, IAEA, INDC(NDS)-0833, 2021). A site's number counts its element's sites in the structure's order.", "Any hyperfine field from the 4f moments of Sm is left out.", "The remaining notes are on the crystal's structure and ground state.", "Sm is calculated as trivalent, with its 4f electrons held in the core, so their moment and levels are left out. Its PAW file is pslibrary's, regenerated with an added f projector that was set by agreement with VASP.", "Sm's empty 4f level may really lie below the conduction band, and narrow the gap.", "The gap in r²SCAN is usually too narrow, unless a real 4f level lies inside it."], "caution": "Some of these results are doubtful; see the notes after them.", "values": {"sites": {"Sm1": {"Vzz_1e21_V_per_m2": null}, "Sm2": {"Vzz_1e21_V_per_m2": null}, "As1": {"Vzz_1e21_V_per_m2": -29.3, "asymmetry": 0.42, "Vzz_axis": "at 43° to its shortest bond (to O)", "isotope": "75As", "quadrupole_coupling_size_MHz": 220, "highest_NQR_line_MHz": 113}, "As2": {"Vzz_1e21_V_per_m2": -28.7, "asymmetry": 0.55, "Vzz_axis": "at 49° to its shortest bond (to O)", "isotope": "75As", "quadrupole_coupling_size_MHz": 216, "highest_NQR_line_MHz": 113}, "As3": {"Vzz_1e21_V_per_m2": -31.4, "asymmetry": 0.46, "Vzz_axis": "at 45° to its shortest bond (to O)", "isotope": "75As", "quadrupole_coupling_size_MHz": 236, "highest_NQR_line_MHz": 122}, "As4": {"Vzz_1e21_V_per_m2": -30.5, "asymmetry": 0.37, "Vzz_axis": "at 41° to its shortest bond (to O)", "isotope": "75As", "quadrupole_coupling_size_MHz": 230, "highest_NQR_line_MHz": 117}, "O1": {"Vzz_1e21_V_per_m2": 10.2, "asymmetry": 0.15, "isotope": "17O", "quadrupole_coupling_size_MHz": 6.29, "highest_NQR_line_MHz": 1.88}, "O2": {"Vzz_1e21_V_per_m2": 12.8, "asymmetry": 0.58, "isotope": "17O", "quadrupole_coupling_size_MHz": 7.95, "highest_NQR_line_MHz": 2.25}, "O3": {"Vzz_1e21_V_per_m2": 9.53, "asymmetry": 0.31, "isotope": "17O", "quadrupole_coupling_size_MHz": 5.9, "highest_NQR_line_MHz": 1.74}, "O4": {"Vzz_1e21_V_per_m2": 7.9, "asymmetry": 0.99, "isotope": "17O", "quadrupole_coupling_size_MHz": 4.89, "highest_NQR_line_MHz": 1.3}, "O5": {"Vzz_1e21_V_per_m2": 10.5, "asymmetry": 0.56, "isotope": "17O", "quadrupole_coupling_size_MHz": 6.53, "highest_NQR_line_MHz": 1.86}, "O6": {"Vzz_1e21_V_per_m2": 9.25, "asymmetry": 0.26, "isotope": "17O", "quadrupole_coupling_size_MHz": 5.73, "highest_NQR_line_MHz": 1.69}, "O7": {"Vzz_1e21_V_per_m2": 8.22, "asymmetry": 0.2, "isotope": "17O", "quadrupole_coupling_size_MHz": 5.09, "highest_NQR_line_MHz": 1.51}, "O8": {"Vzz_1e21_V_per_m2": 9.23, "asymmetry": 0.33, "isotope": "17O", "quadrupole_coupling_size_MHz": 5.72, "highest_NQR_line_MHz": 1.68}, "O9": {"Vzz_1e21_V_per_m2": 8.76, "asymmetry": 0.07, "isotope": "17O", "quadrupole_coupling_size_MHz": 5.42, "highest_NQR_line_MHz": 1.63}}}, "structure": {"cell": {"a": 6.825, "b": 7.588, "c": 9.661, "alpha": 96.01, "beta": 104.06, "gamma": 104.44}, "sites": [["Sm", "2i", 0.2212, 0.0319, 0.4072], ["Sm", "2i", 0.2512, 0.5581, 0.3813], ["As", "2i", 0.1805, 0.2745, 0.0672], ["As", "2i", 0.2484, 0.4197, 0.7119], ["As", "2i", 0.3074, 0.8502, 0.705], ["As", "2i", 0.3188, 0.7408, 0.0837], ["O", "2i", 0.0032, 0.7258, 0.3306], ["O", "2i", 0.1007, 0.8215, 0.9967], ["O", "2i", 0.1278, 0.9601, 0.6261], ["O", "2i", 0.1335, 0.6036, 0.6426], ["O", "2i", 0.1782, 0.5158, 0.1183], ["O", "2i", 0.2202, 0.2494, 0.2474], ["O", "2i", 0.3433, 0.3704, 0.5604], ["O", "2i", 0.367, 0.8384, 0.2625], ["O", "2i", 0.4094, 0.8323, 0.5522]], "relaxed_in": "r²SCAN", "starting_structure": "a calculated one from the Materials Project"}, "ground_state": {"method": "r²SCAN", "program": "our DFT code", "energy_above_hull_meV_per_atom": 2, "magnetic_order_without_4f_moments": "none"}, "notes_on_the_results": {"notes": ["In 10²¹ V/m², Vzz comes out as +18.4 (asymmetry 0.83) at Sm1 and +15.6 (asymmetry 0.40) at Sm2. That isn't given as a value, since the 4f electrons are frozen as a round shell, which leaves out their own gradient.", "By Löwdin's projections, As1's p orbital along the axis of Vzz holds 0.98 electrons, and the two across it 0.58 each on average; As3's p orbital along the axis of Vzz holds 1.01 electrons, and the two across it 0.58 each on average; As4's p orbital along the axis of Vzz holds 0.99 electrons, and the two across it 0.59 each on average. These counts move charge from anions to cations, so they compare only between sites with like neighbours, and to about 0.03 electron. In our tests such counts followed large changes of a gradient, but not always those of about 10%.", "Where the asymmetry is near 1, Vzz's sign and axis say little."]}, "run_times": {"this_property": ["Our DFT code, r²SCAN single point with electric field gradients (30 atoms, 96 k-points): 27 s on 16 vCPUs (AMD EPYC).", "Our DFT code, r²SCAN single point (30 atoms, 96 k-points): 62 s on 16 vCPUs (AMD EPYC).", "Together these used 24 vCPU-minutes."]}}